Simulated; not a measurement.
{"material": "amorphous Pr₀.₆La₀.₄O₁.₀₉N₀.₂₇ on 4H-SiC", "family": "amorphous insulators on GaN and silicon carbide", "design": {"channel": "4H-SiC", "host": "Pr", "guest": "La", "share": 0.4, "nitrogen": 0.2}, "what": "one periodic stack of partly crystallised Pr₀.₆La₀.₄O₁.₀₉N₀.₂₇ and 4H-SiC(0001), with two interfaces", "formula": "La15Pr22C120H24N13O48Si120", "method": "Quenched from the melt with the learned potential PET-MAD, and partly relaxed in r²SCAN (our DFT code) with the channel's inner planes held. The barriers use this stack's line-up, HSE06 edges for the channel, and dielectric-dependent PBE0 edges for the vibrating glass. The channel is two mirrored halves, whose backs are capped with hydrogen and face each other across a gap.", "check_against_measurements": {"summary": "Barriers for holes were compared with 18 photoemission values from three groups, mostly of simple oxides on GaN. A change of insulator within one group's values was 0.63 eV off, against 1.03 eV for predicting no change, but among the metal oxides alone it was hardly better than predicting no change. Barriers for electrons failed the same check (1.6 eV off, no better than no change), and oxynitrides, the interface's own dipole and the other properties are unchecked.", "properties": {"barrier for holes": {"bar": "missed, with an error in a change of 0.63 eV, where 0.5 was allowed and predicting no change gives 1.03", "least_change_taken_as_resolved": "0.65 eV"}}, "failed": {"barrier for electrons": "an error in a change of 1.63 eV, against a bar of 0.50 and 1.60 for predicting no change"}}, "known_limit": "Against 12 measured cases on GaN and SiC, ten of this method's conduction edges were within about 0.8 eV, as often high as low. MgO's was about 3 eV too low, and that of an oxide of Al and Ti 1.5 eV too high. So a change in the barrier for electrons between insulators was no better than predicting none. Where our DFT code holds a lanthanide's 4f shell in the core, it uses pslibrary's PAW files with an added f projector. That projector was set by agreement with VASP, so a repeat in VASP isn't wholly independent.", "caveats": ["The learned potential treated Pr as La. DFT has Pr with its 4f shell in the core, so the edges leave out any 4f levels.", "By our own rule, a cell is partly crystallised if its cations' strongest Bragg peak is over half a perfect crystal's. Glassy ones have 0.15 to 0.4 of it, and some lie between.", "The hybrid's gaps of these glasses can miss those of real films by about 2 eV either way. Silica's is 9.9 eV against a measured 8.9 (Afanas'ev and Stesmans, 2000), and MgO's barriers on GaN are 2.3 eV for holes and 0.1 for electrons, against a measured 1.2 and 2.8 (Supardan and colleagues, 2019)."], "quench_ps": 13.8, "partly_crystallised": true, "strongest_bragg_peak_of_the_cations": 0.715, "barriers_ev": {"electrons": -0.129, "holes": 0.306}, "r2scan_gap_at_one_k_point_ev": 1.164, "largest_force_left_ev_angstrom": 0.059, "structure_from_learned_potential": {"lattice_angstrom": [[9.228, 5.328, 0.0], [-9.228, 5.328, 0.0], [0.0, 0.0, 48.793]], "sites_fractional": [["Si", 0.0052, 0.5051, 0.5627], ["Si", 0.169, 0.8411, 0.5614], ["Si", 0.0002, 0.0013, 0.5583], ["Si", 0.1641, 0.3324, 0.5607], ["Si", 0.3347, 0.6728, 0.5642], ["Si", 0.3271, 0.1656, 0.5612], ["Si", 0.4976, 0.4987, 0.5625], ["Si", 0.6696, 0.8305, 0.5629], ["Si", 0.5023, 0.0052, 0.5629], ["Si", 0.6671, 0.3362, 0.5634], ["Si", 0.84, 0.6708, 0.5617], ["Si", 0.8347, 0.1651, 0.5631], ["C", 0.1698, 0.6719, 0.5494], ["C", 0.336, 0.0035, 0.5485], ["C", 0.1656, 0.1687, 0.5469], ["C", 0.3327, 0.5036, 0.5498], ["C", 0.5025, 0.8357, 0.5503], ["C", 0.4987, 0.333, 0.5495], ["C", 0.6674, 0.6644, 0.5492], ["C", 0.8312, 0.9992, 0.5486], ["C", 0.6696, 0.1701, 0.5499], ["C", 0.8356, 0.501, 0.5495], ["C", 0.0023, 0.8361, 0.5475], ["C", 0.9985, 0.3344, 0.5491], ["Si", 0.1675, 0.6675, 0.5105], ["Si", 0.3341, 0.0006, 0.5101], ["Si", 0.1663, 0.1667, 0.5091], ["Si", 0.3334, 0.5013, 0.5106], ["Si", 0.5001, 0.8335, 0.511], ["Si", 0.5001, 0.3334, 0.5105], ["Si", 0.6665, 0.666, 0.5105], ["Si", 0.8328, 0.9998, 0.51], ["Si", 0.6673, 0.1674, 0.5108], ["Si", 0.8335, 0.4997, 0.5106], ["Si", 0.0003, 0.8337, 0.5094], ["Si", 0.9991, 0.3335, 0.5104], ["C", 0.1667, 0.5, 0.4972], ["C", 0.3333, 0.8333, 0.4972], ["C", 0.1667, 1.0, 0.4972], ["C", 0.3333, 0.3333, 0.4972], ["C", 0.5, 0.6667, 0.4972], ["C", 0.5, 0.1667, 0.4972], ["C", 0.6667, 0.5, 0.4972], ["C", 0.8333, 0.8333, 0.4972], ["C", 0.6667, 1.0, 0.4972], ["C", 0.8333, 0.3333, 0.4972], ["C", 0.0, 0.6667, 0.4972], ["C", 0.0, 0.1667, 0.4972], ["Si", 0.1667, 0.5, 0.4584], ["Si", 0.3333, 0.8333, 0.4584], ["Si", 0.1667, 1.0, 0.4584], ["Si", 0.3333, 0.3333, 0.4584], ["Si", 0.5, 0.6667, 0.4584], ["Si", 0.5, 0.1667, 0.4584], ["Si", 0.6667, 0.5, 0.4584], ["Si", 0.8333, 0.8333, 0.4584], ["Si", 0.6667, 1.0, 0.4584], ["Si", 0.8333, 0.3333, 0.4584], ["Si", 0.0, 0.6667, 0.4584], ["Si", 0.0, 0.1667, 0.4584], ["C", 0.1667, 0.6667, 0.4455], ["C", 0.3333, 0.0, 0.4455], ["C", 0.1667, 0.1667, 0.4455], ["C", 0.3333, 0.5, 0.4455], ["C", 0.5, 0.8333, 0.4455], ["C", 0.5, 0.3333, 0.4455], ["C", 0.6667, 0.6667, 0.4455], ["C", 0.8333, 0.0, 0.4455], ["C", 0.6667, 0.1667, 0.4455], ["C", 0.8333, 0.5, 0.4455], ["C", 0.0, 0.8333, 0.4455], ["C", 0.0, 0.3333, 0.4455], ["Si", 0.1667, 0.6667, 0.4068], ["Si", 0.3333, 0.0, 0.4068], ["Si", 0.1667, 0.1667, 0.4068], ["Si", 0.3333, 0.5, 0.4068], ["Si", 0.5, 0.8333, 0.4068], ["Si", 0.5, 0.3333, 0.4068], ["Si", 0.6667, 0.6667, 0.4068], ["Si", 0.8333, 0.0, 0.4068], ["Si", 0.6667, 0.1667, 0.4068], ["Si", 0.8333, 0.5, 0.4068], ["Si", 0.0, 0.8333, 0.4068], ["Si", 0.0, 0.3333, 0.4068], ["C", 1.0, 0.5, 0.394], ["C", 0.1667, 0.8333, 0.394], ["C", 0.0, 0.0, 0.394], ["C", 0.1667, 0.3333, 0.394], ["C", 0.3333, 0.6667, 0.394], ["C", 0.3333, 0.1667, 0.394], ["C", 0.5, 0.5, 0.394], ["C", 0.6667, 0.8333, 0.394], ["C", 0.5, 1.0, 0.394], ["C", 0.6667, 0.3333, 0.394], ["C", 0.8333, 0.6667, 0.394], ["C", 0.8333, 0.1667, 0.394], ["Si", 1.0, 0.5, 0.3552], ["Si", 0.1667, 0.8333, 0.3552], ["Si", 0.0, 0.0, 0.3552], ["Si", 0.1667, 0.3333, 0.3552], ["Si", 0.3333, 0.6667, 0.3552], ["Si", 0.3333, 0.1667, 0.3552], ["Si", 0.5, 0.5, 0.3552], ["Si", 0.6667, 0.8333, 0.3552], ["Si", 0.5, 1.0, 0.3552], ["Si", 0.6667, 0.3333, 0.3552], ["Si", 0.8333, 0.6667, 0.3552], ["Si", 0.8333, 0.1667, 0.3552], ["C", 0.1667, 0.6667, 0.3423], ["C", 0.3333, 0.0, 0.3423], ["C", 0.1667, 0.1667, 0.3423], ["C", 0.3333, 0.5, 0.3423], ["C", 0.5, 0.8333, 0.3423], ["C", 0.5, 0.3333, 0.3423], ["C", 0.6667, 0.6667, 0.3423], ["C", 0.8333, 0.0, 0.3423], ["C", 0.6667, 0.1667, 0.3423], ["C", 0.8333, 0.5, 0.3423], ["C", 0.0, 0.8333, 0.3423], ["C", 0.0, 0.3333, 0.3423], ["H", 0.1667, 0.6667, 0.3204], ["H", 0.3333, 0.0, 0.3204], ["H", 0.1667, 0.1667, 0.3204], ["H", 0.3333, 0.5, 0.3204], ["H", 0.5, 0.8333, 0.3204], ["H", 0.5, 0.3333, 0.3204], ["H", 0.6667, 0.6667, 0.3204], ["H", 0.8333, 0.0, 0.3204], ["H", 0.6667, 0.1667, 0.3204], ["H", 0.8333, 0.5, 0.3204], ["H", 0.0, 0.8333, 0.3204], ["H", 0.0, 0.3333, 0.3204], ["Si", 0.0019, 0.5096, 0.9998], ["Si", 0.1678, 0.836, 0.001], ["Si", 0.9921, 0.9986, 0.9961], ["Si", 0.1678, 0.3364, 0.9971], ["Si", 0.3309, 0.6703, 0.9995], ["Si", 0.3346, 0.1672, 0.9983], ["Si", 0.5023, 0.4956, 0.9991], ["Si", 0.6615, 0.8287, 0.0001], ["Si", 0.5046, 0.0029, 0.9989], ["Si", 0.6696, 0.3344, 0.0005], ["Si", 0.8311, 0.6657, 0.0094], ["Si", 0.8369, 0.1744, 0.0005], ["C", 0.1672, 0.6703, 0.0137], ["C", 0.3359, 0.0022, 0.0123], ["C", 0.1641, 0.1656, 0.0105], ["C", 0.3359, 0.502, 0.0111], ["C", 0.499, 0.834, 0.0128], ["C", 0.5004, 0.3316, 0.0128], ["C", 0.6631, 0.6648, 0.0138], ["C", 0.8298, 1.0, 0.0119], ["C", 0.6681, 0.1685, 0.0133], ["C", 0.8335, 0.4997, 0.0146], ["C", 0.9989, 0.836, 0.013], ["C", 0.0046, 0.341, 0.0122], ["Si", 0.1672, 0.667, 0.0519], ["Si", 0.3344, 0.0008, 0.0512], ["Si", 0.1658, 0.1666, 0.0502], ["Si", 0.3333, 0.4997, 0.0507], ["Si", 0.4998, 0.8339, 0.0514], ["Si", 0.4992, 0.3323, 0.0514], ["Si", 0.6651, 0.6662, 0.0527], ["Si", 0.8331, 0.0005, 0.0509], ["Si", 0.6664, 0.1664, 0.0516], ["Si", 0.8335, 0.499, 0.053], ["Si", 0.0007, 0.8351, 0.0522], ["Si", 0.0017, 0.335, 0.0511], ["C", 0.1667, 0.5, 0.0644], ["C", 0.3333, 0.8333, 0.0644], ["C", 0.1667, 1.0, 0.0644], ["C", 0.3333, 0.3333, 0.0644], ["C", 0.5, 0.6667, 0.0644], ["C", 0.5, 0.1667, 0.0644], ["C", 0.6667, 0.5, 0.0644], ["C", 0.8333, 0.8333, 0.0644], ["C", 0.6667, 1.0, 0.0644], ["C", 0.8333, 0.3333, 0.0644], ["C", 0.0, 0.6667, 0.0644], ["C", 0.0, 0.1667, 0.0644], ["Si", 0.1667, 0.5, 0.1032], ["Si", 0.3333, 0.8333, 0.1032], ["Si", 0.1667, 1.0, 0.1032], ["Si", 0.3333, 0.3333, 0.1032], ["Si", 0.5, 0.6667, 0.1032], ["Si", 0.5, 0.1667, 0.1032], ["Si", 0.6667, 0.5, 0.1032], ["Si", 0.8333, 0.8333, 0.1032], ["Si", 0.6667, 1.0, 0.1032], ["Si", 0.8333, 0.3333, 0.1032], ["Si", 0.0, 0.6667, 0.1032], ["Si", 0.0, 0.1667, 0.1032], ["C", 0.1667, 0.6667, 0.1161], ["C", 0.3333, 0.0, 0.1161], ["C", 0.1667, 0.1667, 0.1161], ["C", 0.3333, 0.5, 0.1161], ["C", 0.5, 0.8333, 0.1161], ["C", 0.5, 0.3333, 0.1161], ["C", 0.6667, 0.6667, 0.1161], ["C", 0.8333, 0.0, 0.1161], ["C", 0.6667, 0.1667, 0.1161], ["C", 0.8333, 0.5, 0.1161], ["C", 0.0, 0.8333, 0.1161], ["C", 0.0, 0.3333, 0.1161], ["Si", 0.1667, 0.6667, 0.1548], ["Si", 0.3333, 0.0, 0.1548], ["Si", 0.1667, 0.1667, 0.1548], ["Si", 0.3333, 0.5, 0.1548], ["Si", 0.5, 0.8333, 0.1548], ["Si", 0.5, 0.3333, 0.1548], ["Si", 0.6667, 0.6667, 0.1548], ["Si", 0.8333, 0.0, 0.1548], ["Si", 0.6667, 0.1667, 0.1548], ["Si", 0.8333, 0.5, 0.1548], ["Si", 0.0, 0.8333, 0.1548], ["Si", 0.0, 0.3333, 0.1548], ["C", 1.0, 0.5, 0.1676], ["C", 0.1667, 0.8333, 0.1676], ["C", 0.0, 0.0, 0.1676], ["C", 0.1667, 0.3333, 0.1676], ["C", 0.3333, 0.6667, 0.1676], ["C", 0.3333, 0.1667, 0.1676], ["C", 0.5, 0.5, 0.1676], ["C", 0.6667, 0.8333, 0.1676], ["C", 0.5, 1.0, 0.1676], ["C", 0.6667, 0.3333, 0.1676], ["C", 0.8333, 0.6667, 0.1676], ["C", 0.8333, 0.1667, 0.1676], ["Si", 1.0, 0.5, 0.2064], ["Si", 0.1667, 0.8333, 0.2064], ["Si", 0.0, 0.0, 0.2064], ["Si", 0.1667, 0.3333, 0.2064], ["Si", 0.3333, 0.6667, 0.2064], ["Si", 0.3333, 0.1667, 0.2064], ["Si", 0.5, 0.5, 0.2064], ["Si", 0.6667, 0.8333, 0.2064], ["Si", 0.5, 1.0, 0.2064], ["Si", 0.6667, 0.3333, 0.2064], ["Si", 0.8333, 0.6667, 0.2064], ["Si", 0.8333, 0.1667, 0.2064], ["C", 0.1667, 0.6667, 0.2193], ["C", 0.3333, 0.0, 0.2193], ["C", 0.1667, 0.1667, 0.2193], ["C", 0.3333, 0.5, 0.2193], ["C", 0.5, 0.8333, 0.2193], ["C", 0.5, 0.3333, 0.2193], ["C", 0.6667, 0.6667, 0.2193], ["C", 0.8333, 0.0, 0.2193], ["C", 0.6667, 0.1667, 0.2193], ["C", 0.8333, 0.5, 0.2193], ["C", 0.0, 0.8333, 0.2193], ["C", 0.0, 0.3333, 0.2193], ["H", 0.1667, 0.6667, 0.2413], ["H", 0.3333, 0.0, 0.2413], ["H", 0.1667, 0.1667, 0.2413], ["H", 0.3333, 0.5, 0.2413], ["H", 0.5, 0.8333, 0.2413], ["H", 0.5, 0.3333, 0.2413], ["H", 0.6667, 0.6667, 0.2413], ["H", 0.8333, 0.0, 0.2413], ["H", 0.6667, 0.1667, 0.2413], ["H", 0.8333, 0.5, 0.2413], ["H", 0.0, 0.8333, 0.2413], ["H", 0.0, 0.3333, 0.2413], ["Pr", 0.3181, 0.8757, 0.9331], ["O", 0.0747, 0.9094, 0.7572], ["O", 0.3342, 0.6801, 0.5985], ["O", 0.1643, 0.2525, 0.7113], ["Pr", 0.669, 0.772, 0.6915], ["O", 0.1207, 0.3571, 0.8312], ["La", 0.1567, 0.1482, 0.9336], ["O", 0.921, 0.5733, 0.6497], ["O", 0.8454, 0.1915, 0.9674], ["Pr", 0.859, 0.9393, 0.7536], ["N", 0.4275, 0.5688, 0.8426], ["Pr", 0.0418, 0.1068, 0.6219], ["O", 0.6648, 0.3403, 0.5971], ["O", 0.9338, 0.4297, 0.7252], ["N", 0.5556, 0.3381, 0.8365], ["O", 0.0423, 0.3091, 0.6469], ["Pr", 0.7398, 0.2162, 0.7479], ["La", 0.9841, 0.6771, 0.8786], ["O", 0.4712, 0.0361, 0.758], ["La", 0.6888, 0.6028, 0.626], ["O", 0.6935, 0.3504, 0.9679], ["O", 0.7985, 0.6773, 0.847], ["O", 0.4091, 0.0906, 0.9075], ["O", 0.8393, 0.6172, 0.7778], ["La", 0.3897, 0.3709, 0.6878], ["O", 0.6308, 0.754, 0.7733], ["O", 0.6732, 0.0239, 0.839], ["O", 0.8489, 0.9747, 0.6584], ["Pr", 0.7668, 0.4488, 0.6882], ["Pr", 0.9518, 0.3757, 0.932], ["Pr", 0.3033, 0.4751, 0.6271], ["N", 0.6781, 0.9658, 0.7214], ["O", 0.5235, 0.4956, 0.9659], ["O", 0.7841, 0.5579, 0.9099], ["N", 0.9408, 0.1858, 0.763], ["O", 0.0454, 0.2443, 0.9069], ["La", 0.2347, 0.6149, 0.8138], ["La", 0.8527, 0.338, 0.6266], ["O", 0.5039, 0.0149, 0.5962], ["La", 0.2042, 0.4297, 0.877], ["O", 0.8626, 0.6841, 0.5943], ["La", 0.5661, 0.8894, 0.6292], ["Pr", 0.7934, 0.4787, 0.816], ["O", 0.1555, 0.3166, 0.5937], ["O", 0.4424, 0.8252, 0.8029], ["Pr", 0.5044, 0.0814, 0.8086], ["Pr", 0.9228, 0.1724, 0.6862], ["O", 0.0654, 0.6694, 0.8312], ["Pr", 0.5965, 0.531, 0.7503], ["La", 0.337, 0.3209, 0.8166], ["N", 0.5174, 0.2941, 0.7178], ["Pr", 0.9916, 0.6652, 0.742], ["N", 0.7414, 0.2595, 0.7948], ["La", 0.5846, 0.5116, 0.8699], ["La", 0.5176, 0.0579, 0.6936], ["Pr", 0.5734, 0.0555, 0.8807], ["Pr", 0.5523, 0.3046, 0.9322], ["La", 0.3063, 0.1282, 0.7522], ["O", 0.2651, 0.2349, 0.6468], ["O", 0.5163, 0.0045, 0.9656], ["O", 0.3462, 0.172, 0.9648], ["O", 0.1669, 0.8564, 0.5945], ["O", 0.6443, 0.7985, 0.967], ["O", 0.8421, 0.155, 0.5966], ["O", 0.8867, 0.9497, 0.8043], ["N", 0.9707, 0.9757, 0.9614], ["N", 0.5156, 0.657, 0.6521], ["Pr", 0.8998, 0.1773, 0.8119], ["O", 0.5801, 0.3978, 0.6558], ["O", 0.3217, 0.6797, 0.9662], ["Pr", 0.1487, 0.3901, 0.7455], ["O", 0.2025, 0.6233, 0.7662], ["O", 0.7238, 0.2072, 0.9129], ["O", 0.4892, 0.4932, 0.5962], ["O", 0.2976, 0.1555, 0.5938], ["Pr", 0.4456, 0.6148, 0.9372], ["Pr", 0.1469, 0.7241, 0.6286], ["N", 0.2766, 0.0814, 0.8021], ["O", 0.6799, 0.8239, 0.596], ["O", 0.9927, 0.5367, 0.9672], ["O", 0.0744, 0.8426, 0.9133], ["N", 0.3931, 0.9444, 0.6538], ["O", 0.0218, 0.5155, 0.5962], ["O", 0.1027, 0.555, 0.897], ["O", 0.3913, 0.4194, 0.9056], ["La", 0.6335, 0.7929, 0.822], ["O", 0.1533, 0.8359, 0.968], ["Pr", 0.9171, 0.7295, 0.948], ["Pr", 0.4432, 0.1694, 0.628], ["Pr", 0.7267, 0.9992, 0.9387], ["N", 0.7899, 0.6602, 0.7174], ["O", 0.3451, 0.3616, 0.7699], ["O", 0.1689, 0.3403, 0.9634], ["La", 0.0521, 0.8717, 0.8061], ["La", 0.4619, 0.8014, 0.7529], ["N", 0.519, 0.8586, 0.9111], ["O", 0.4645, 0.5988, 0.7218], ["N", 0.7336, 0.2159, 0.6724]]}, "structure_after_r2scan": {"lattice_angstrom": [[9.228, 5.328, 0.0], [-9.228, 5.328, 0.0], [0.0, 0.0, 48.793]], "sites_fractional": [["Si", 0.0026, 0.5025, 0.5627], ["Si", 0.1693, 0.8395, 0.5619], ["Si", 0.9992, 0.9983, 0.5523], ["Si", 0.1617, 0.331, 0.5607], ["Si", 0.3321, 0.6691, 0.5644], ["Si", 0.3284, 0.1638, 0.5611], ["Si", 0.497, 0.4965, 0.5622], ["Si", 0.6665, 0.8273, 0.5628], ["Si", 0.5017, 0.0027, 0.5632], ["Si", 0.6647, 0.3332, 0.5633], ["Si", 0.8356, 0.6672, 0.5618], ["Si", 0.8343, 0.165, 0.5626], ["C", 0.1679, 0.67, 0.5497], ["C", 0.3354, 0.0013, 0.5486], ["C", 0.1649, 0.1668, 0.547], ["C", 0.3313, 0.5008, 0.5499], ["C", 0.5007, 0.8333, 0.5505], ["C", 0.4978, 0.3313, 0.5492], ["C", 0.6658, 0.6631, 0.5491], ["C", 0.8307, 0.9972, 0.5486], ["C", 0.6685, 0.1677, 0.5498], ["C", 0.8335, 0.4992, 0.5496], ["C", 0.0008, 0.8326, 0.5476], ["C", 0.9975, 0.3332, 0.5488], ["Si", 0.1676, 0.6674, 0.5108], ["Si", 0.3346, 0.0001, 0.5103], ["Si", 0.1671, 0.1673, 0.5086], ["Si", 0.333, 0.5011, 0.5108], ["Si", 0.4994, 0.8326, 0.5111], ["Si", 0.5003, 0.3329, 0.5105], ["Si", 0.6656, 0.6651, 0.5105], ["Si", 0.8318, 0.9995, 0.5093], ["Si", 0.6672, 0.1675, 0.5109], ["Si", 0.8327, 0.499, 0.5108], ["Si", 0.0002, 0.8322, 0.5089], ["Si", 0.9989, 0.3339, 0.5103], ["C", 0.1667, 0.5, 0.4972], ["C", 0.3333, 0.8333, 0.4972], ["C", 0.1667, 1.0, 0.4972], ["C", 0.3333, 0.3333, 0.4972], ["C", 0.5, 0.6667, 0.4972], ["C", 0.5, 0.1667, 0.4972], ["C", 0.6667, 0.5, 0.4972], ["C", 0.8333, 0.8333, 0.4972], ["C", 0.6667, 1.0, 0.4972], ["C", 0.8333, 0.3333, 0.4972], ["C", 0.0, 0.6667, 0.4972], ["C", 0.0, 0.1667, 0.4972], ["Si", 0.1667, 0.5, 0.4584], ["Si", 0.3333, 0.8333, 0.4584], ["Si", 0.1667, 1.0, 0.4584], ["Si", 0.3333, 0.3333, 0.4584], ["Si", 0.5, 0.6667, 0.4584], ["Si", 0.5, 0.1667, 0.4584], ["Si", 0.6667, 0.5, 0.4584], ["Si", 0.8333, 0.8333, 0.4584], ["Si", 0.6667, 1.0, 0.4584], ["Si", 0.8333, 0.3333, 0.4584], ["Si", 0.0, 0.6667, 0.4584], ["Si", 0.0, 0.1667, 0.4584], ["C", 0.1667, 0.6667, 0.4455], ["C", 0.3333, 0.0, 0.4455], ["C", 0.1667, 0.1667, 0.4455], ["C", 0.3333, 0.5, 0.4455], ["C", 0.5, 0.8333, 0.4455], ["C", 0.5, 0.3333, 0.4455], ["C", 0.6667, 0.6667, 0.4455], ["C", 0.8333, 0.0, 0.4455], ["C", 0.6667, 0.1667, 0.4455], ["C", 0.8333, 0.5, 0.4455], ["C", 0.0, 0.8333, 0.4455], ["C", 0.0, 0.3333, 0.4455], ["Si", 0.1667, 0.6667, 0.4068], ["Si", 0.3333, 0.0, 0.4068], ["Si", 0.1667, 0.1667, 0.4068], ["Si", 0.3333, 0.5, 0.4068], ["Si", 0.5, 0.8333, 0.4068], ["Si", 0.5, 0.3333, 0.4068], ["Si", 0.6667, 0.6667, 0.4068], ["Si", 0.8333, 0.0, 0.4068], ["Si", 0.6667, 0.1667, 0.4068], ["Si", 0.8333, 0.5, 0.4068], ["Si", 0.0, 0.8333, 0.4068], ["Si", 0.0, 0.3333, 0.4068], ["C", 1.0, 0.5, 0.394], ["C", 0.1667, 0.8333, 0.394], ["C", 0.0, 0.0, 0.394], ["C", 0.1667, 0.3333, 0.394], ["C", 0.3333, 0.6667, 0.394], ["C", 0.3333, 0.1667, 0.394], ["C", 0.5, 0.5, 0.394], ["C", 0.6667, 0.8333, 0.394], ["C", 0.5, 1.0, 0.394], ["C", 0.6667, 0.3333, 0.394], ["C", 0.8333, 0.6667, 0.394], ["C", 0.8333, 0.1667, 0.394], ["Si", 1.0, 0.5, 0.3552], ["Si", 0.1667, 0.8333, 0.3552], ["Si", 0.0, 0.0, 0.3552], ["Si", 0.1667, 0.3333, 0.3552], ["Si", 0.3333, 0.6667, 0.3552], ["Si", 0.3333, 0.1667, 0.3552], ["Si", 0.5, 0.5, 0.3552], ["Si", 0.6667, 0.8333, 0.3552], ["Si", 0.5, 1.0, 0.3552], ["Si", 0.6667, 0.3333, 0.3552], ["Si", 0.8333, 0.6667, 0.3552], ["Si", 0.8333, 0.1667, 0.3552], ["C", 0.1667, 0.6667, 0.3423], ["C", 0.3333, 0.0, 0.3423], ["C", 0.1667, 0.1667, 0.3423], ["C", 0.3333, 0.5, 0.3423], ["C", 0.5, 0.8333, 0.3423], ["C", 0.5, 0.3333, 0.3423], ["C", 0.6667, 0.6667, 0.3423], ["C", 0.8333, 0.0, 0.3423], ["C", 0.6667, 0.1667, 0.3423], ["C", 0.8333, 0.5, 0.3423], ["C", 0.0, 0.8333, 0.3423], ["C", 0.0, 0.3333, 0.3423], ["H", 0.1667, 0.6667, 0.3204], ["H", 0.3333, 0.0, 0.3204], ["H", 0.1667, 0.1667, 0.3204], ["H", 0.3333, 0.5, 0.3204], ["H", 0.5, 0.8333, 0.3204], ["H", 0.5, 0.3333, 0.3204], ["H", 0.6667, 0.6667, 0.3204], ["H", 0.8333, 0.0, 0.3204], ["H", 0.6667, 0.1667, 0.3204], ["H", 0.8333, 0.5, 0.3204], ["H", 0.0, 0.8333, 0.3204], ["H", 0.0, 0.3333, 0.3204], ["Si", 0.0024, 0.5094, 0.9998], ["Si", 0.1699, 0.8353, 0.0012], ["Si", 0.99, 0.9949, 0.9959], ["Si", 0.167, 0.3356, 0.9969], ["Si", 0.331, 0.6691, 0.9992], ["Si", 0.3361, 0.1664, 0.9984], ["Si", 0.5032, 0.4945, 0.9987], ["Si", 0.6609, 0.8276, 1.0], ["Si", 0.5056, 0.002, 0.9991], ["Si", 0.6699, 0.3326, 0.0006], ["Si", 0.8315, 0.6649, 0.0104], ["Si", 0.8362, 0.1719, 0.0005], ["C", 0.168, 0.6691, 0.0137], ["C", 0.3369, 0.0019, 0.0124], ["C", 0.164, 0.1644, 0.01], ["C", 0.3361, 0.501, 0.0108], ["C", 0.4987, 0.8325, 0.0128], ["C", 0.5011, 0.3311, 0.0128], ["C", 0.664, 0.6641, 0.0136], ["C", 0.8296, 0.9983, 0.0119], ["C", 0.6686, 0.1673, 0.0135], ["C", 0.8336, 0.4994, 0.0146], ["C", 0.9994, 0.8344, 0.0128], ["C", 0.0039, 0.3399, 0.012], ["Si", 0.1676, 0.6667, 0.0517], ["Si", 0.3349, 0.0006, 0.0511], ["Si", 0.1656, 0.1664, 0.0499], ["Si", 0.3333, 0.4994, 0.0504], ["Si", 0.4997, 0.8337, 0.0512], ["Si", 0.4991, 0.332, 0.0513], ["Si", 0.6647, 0.666, 0.0528], ["Si", 0.8327, 0.0002, 0.0508], ["Si", 0.6661, 0.1659, 0.0516], ["Si", 0.8334, 0.4986, 0.0531], ["Si", 0.0008, 0.8348, 0.0524], ["Si", 0.0017, 0.335, 0.0509], ["C", 0.1667, 0.5, 0.0644], ["C", 0.3333, 0.8333, 0.0644], ["C", 0.1667, 1.0, 0.0644], ["C", 0.3333, 0.3333, 0.0644], ["C", 0.5, 0.6667, 0.0644], ["C", 0.5, 0.1667, 0.0644], ["C", 0.6667, 0.5, 0.0644], ["C", 0.8333, 0.8333, 0.0644], ["C", 0.6667, 1.0, 0.0644], ["C", 0.8333, 0.3333, 0.0644], ["C", 0.0, 0.6667, 0.0644], ["C", 0.0, 0.1667, 0.0644], ["Si", 0.1667, 0.5, 0.1032], ["Si", 0.3333, 0.8333, 0.1032], ["Si", 0.1667, 1.0, 0.1032], ["Si", 0.3333, 0.3333, 0.1032], ["Si", 0.5, 0.6667, 0.1032], ["Si", 0.5, 0.1667, 0.1032], ["Si", 0.6667, 0.5, 0.1032], ["Si", 0.8333, 0.8333, 0.1032], ["Si", 0.6667, 1.0, 0.1032], ["Si", 0.8333, 0.3333, 0.1032], ["Si", 0.0, 0.6667, 0.1032], ["Si", 0.0, 0.1667, 0.1032], ["C", 0.1667, 0.6667, 0.1161], ["C", 0.3333, 0.0, 0.1161], ["C", 0.1667, 0.1667, 0.1161], ["C", 0.3333, 0.5, 0.1161], ["C", 0.5, 0.8333, 0.1161], ["C", 0.5, 0.3333, 0.1161], ["C", 0.6667, 0.6667, 0.1161], ["C", 0.8333, 0.0, 0.1161], ["C", 0.6667, 0.1667, 0.1161], ["C", 0.8333, 0.5, 0.1161], ["C", 0.0, 0.8333, 0.1161], ["C", 0.0, 0.3333, 0.1161], ["Si", 0.1667, 0.6667, 0.1548], ["Si", 0.3333, 0.0, 0.1548], ["Si", 0.1667, 0.1667, 0.1548], ["Si", 0.3333, 0.5, 0.1548], ["Si", 0.5, 0.8333, 0.1548], ["Si", 0.5, 0.3333, 0.1548], ["Si", 0.6667, 0.6667, 0.1548], ["Si", 0.8333, 0.0, 0.1548], ["Si", 0.6667, 0.1667, 0.1548], ["Si", 0.8333, 0.5, 0.1548], ["Si", 0.0, 0.8333, 0.1548], ["Si", 0.0, 0.3333, 0.1548], ["C", 1.0, 0.5, 0.1676], ["C", 0.1667, 0.8333, 0.1676], ["C", 0.0, 0.0, 0.1676], ["C", 0.1667, 0.3333, 0.1676], ["C", 0.3333, 0.6667, 0.1676], ["C", 0.3333, 0.1667, 0.1676], ["C", 0.5, 0.5, 0.1676], ["C", 0.6667, 0.8333, 0.1676], ["C", 0.5, 1.0, 0.1676], ["C", 0.6667, 0.3333, 0.1676], ["C", 0.8333, 0.6667, 0.1676], ["C", 0.8333, 0.1667, 0.1676], ["Si", 1.0, 0.5, 0.2064], ["Si", 0.1667, 0.8333, 0.2064], ["Si", 0.0, 0.0, 0.2064], ["Si", 0.1667, 0.3333, 0.2064], ["Si", 0.3333, 0.6667, 0.2064], ["Si", 0.3333, 0.1667, 0.2064], ["Si", 0.5, 0.5, 0.2064], ["Si", 0.6667, 0.8333, 0.2064], ["Si", 0.5, 1.0, 0.2064], ["Si", 0.6667, 0.3333, 0.2064], ["Si", 0.8333, 0.6667, 0.2064], ["Si", 0.8333, 0.1667, 0.2064], ["C", 0.1667, 0.6667, 0.2193], ["C", 0.3333, 0.0, 0.2193], ["C", 0.1667, 0.1667, 0.2193], ["C", 0.3333, 0.5, 0.2193], ["C", 0.5, 0.8333, 0.2193], ["C", 0.5, 0.3333, 0.2193], ["C", 0.6667, 0.6667, 0.2193], ["C", 0.8333, 0.0, 0.2193], ["C", 0.6667, 0.1667, 0.2193], ["C", 0.8333, 0.5, 0.2193], ["C", 0.0, 0.8333, 0.2193], ["C", 0.0, 0.3333, 0.2193], ["H", 0.1667, 0.6667, 0.2413], ["H", 0.3333, 0.0, 0.2413], ["H", 0.1667, 0.1667, 0.2413], ["H", 0.3333, 0.5, 0.2413], ["H", 0.5, 0.8333, 0.2413], ["H", 0.5, 0.3333, 0.2413], ["H", 0.6667, 0.6667, 0.2413], ["H", 0.8333, 0.0, 0.2413], ["H", 0.6667, 0.1667, 0.2413], ["H", 0.8333, 0.5, 0.2413], ["H", 0.0, 0.8333, 0.2413], ["H", 0.0, 0.3333, 0.2413], ["Pr", 0.326, 0.8822, 0.9343], ["O", 0.0534, 0.8703, 0.7568], ["O", 0.3284, 0.6712, 0.5987], ["O", 0.1381, 0.2296, 0.7086], ["Pr", 0.6533, 0.7422, 0.6921], ["O", 0.0998, 0.3225, 0.8304], ["La", 0.1577, 0.144, 0.935], ["O", 0.9036, 0.5533, 0.6499], ["O", 0.8457, 0.1842, 0.9675], ["Pr", 0.839, 0.9013, 0.7547], ["N", 0.4107, 0.5333, 0.8424], ["Pr", 0.0335, 0.1048, 0.6228], ["O", 0.6596, 0.3339, 0.597], ["O", 0.9096, 0.3879, 0.724], ["N", 0.536, 0.3045, 0.8351], ["O", 0.0258, 0.2862, 0.6471], ["Pr", 0.7243, 0.1797, 0.7481], ["La", 0.9666, 0.6485, 0.8794], ["O", 0.4585, 0.0061, 0.7581], ["La", 0.6893, 0.5914, 0.6271], ["O", 0.6981, 0.348, 0.9682], ["O", 0.7806, 0.6397, 0.8485], ["O", 0.4102, 0.0911, 0.9075], ["O", 0.806, 0.5762, 0.7771], ["La", 0.3686, 0.3442, 0.6875], ["O", 0.6079, 0.7205, 0.7731], ["O", 0.6527, 0.9956, 0.8387], ["O", 0.8364, 0.9522, 0.657], ["Pr", 0.7436, 0.4145, 0.6881], ["Pr", 0.949, 0.366, 0.9336], ["Pr", 0.3077, 0.4672, 0.6258], ["N", 0.6673, 0.9363, 0.7207], ["O", 0.5256, 0.4941, 0.9656], ["O", 0.7758, 0.5393, 0.912], ["N", 0.9241, 0.1477, 0.7635], ["O", 0.0286, 0.2182, 0.9083], ["La", 0.2115, 0.5788, 0.8129], ["La", 0.845, 0.3276, 0.6261], ["O", 0.5046, 0.0112, 0.5965], ["La", 0.1854, 0.3979, 0.8772], ["O", 0.857, 0.6841, 0.5944], ["La", 0.5665, 0.8811, 0.6297], ["Pr", 0.7745, 0.4459, 0.8159], ["O", 0.1492, 0.3096, 0.5934], ["O", 0.419, 0.7908, 0.8031], ["Pr", 0.4927, 0.052, 0.8084], ["Pr", 0.8967, 0.143, 0.6858], ["O", 0.0402, 0.6309, 0.8303], ["Pr", 0.575, 0.4952, 0.7493], ["La", 0.3152, 0.2821, 0.8161], ["N", 0.5, 0.2667, 0.7174], ["Pr", 0.9623, 0.6239, 0.7421], ["N", 0.7287, 0.2294, 0.7947], ["La", 0.5626, 0.477, 0.869], ["La", 0.4936, 0.0259, 0.6927], ["Pr", 0.5722, 0.0483, 0.8818], ["Pr", 0.5574, 0.3074, 0.9328], ["La", 0.288, 0.0902, 0.7526], ["O", 0.257, 0.2229, 0.6459], ["O", 0.5196, 0.004, 0.9657], ["O", 0.3504, 0.1715, 0.9648], ["O", 0.163, 0.8561, 0.5947], ["O", 0.6406, 0.7945, 0.9669], ["O", 0.8421, 0.1498, 0.5959], ["O", 0.8637, 0.9121, 0.8051], ["N", 0.9651, 0.9659, 0.9612], ["N", 0.5107, 0.6469, 0.6517], ["Pr", 0.8801, 0.1423, 0.8118], ["O", 0.5663, 0.3775, 0.6552], ["O", 0.3201, 0.6767, 0.9657], ["Pr", 0.1259, 0.3511, 0.7455], ["O", 0.183, 0.5858, 0.7651], ["O", 0.7256, 0.2022, 0.9134], ["O", 0.4919, 0.4926, 0.5959], ["O", 0.2968, 0.1558, 0.5933], ["Pr", 0.444, 0.6121, 0.9372], ["Pr", 0.1413, 0.7158, 0.6286], ["N", 0.2562, 0.0434, 0.8017], ["O", 0.6794, 0.8251, 0.5958], ["O", 0.9929, 0.5383, 0.9672], ["O", 0.0758, 0.8202, 0.9128], ["N", 0.3615, 0.9181, 0.6537], ["O", 0.0152, 0.5076, 0.5961], ["O", 0.0835, 0.5218, 0.8955], ["O", 0.3782, 0.4051, 0.9069], ["La", 0.6106, 0.762, 0.8225], ["O", 0.1585, 0.8381, 0.9683], ["Pr", 0.9253, 0.7227, 0.9485], ["Pr", 0.4347, 0.1538, 0.6277], ["Pr", 0.7301, 0.9935, 0.9388], ["N", 0.7714, 0.6241, 0.7166], ["O", 0.3235, 0.3244, 0.7692], ["O", 0.1659, 0.3396, 0.9632], ["La", 0.0329, 0.8372, 0.8061], ["La", 0.4416, 0.7656, 0.7525], ["N", 0.5171, 0.849, 0.9109], ["O", 0.4467, 0.5705, 0.721], ["N", 0.7005, 0.176, 0.6694]]}, "definitions": "The barrier for holes is the channel's valence edge less the insulator's, and that for electrons is the insulator's conduction edge less the channel's. By our own rule, the glass's valence edge passes over one filled level for every 20 anions, which in oxides usually puts it 0.2 to 0.7 eV under the highest, and with nitrogen can put it further. Its conduction edge passes over up to as many empty levels that are spread over fewer than ten atoms.", "run_times": ["r²SCAN and HSE06 on the channel's crystal in our DFT code (8 atoms): 8 s on 16 vCPUs (Intel Xeon).", "melt, quench and vibrations of the glass with PET-MAD, 6 runs (90 atoms): 618 to 2,422 s each on 4 vCPUs (AMD EPYC, Intel Xeon).", "r²SCAN relaxation of the glass in our DFT code, 6 runs (90 atoms): 426 to 1,039 s each on 16 vCPUs (Intel Xeon).", "levels of the glass in our DFT code, once with HSE06 and twice with dielectric-dependent PBE0, 6 runs (90 atoms): 264 to 1,221 s each on 16 vCPUs (AMD EPYC, Intel Xeon).", "melt and quench of the insulator on the channel with PET-MAD, 10 runs (266 atoms): 526 to 1,478 s each on 16 vCPUs (AMD EPYC, Intel Xeon).", "r²SCAN relaxation of the stack in our DFT code, 10 runs (362 atoms): 321 to 857 s each on 16 vCPUs (AMD EPYC, Intel Xeon)."]}